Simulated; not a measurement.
{"step": "MoCl5* + BH2* → MoCl4* + BH2Cl*", "face": "Mo(321)", "about": "Part of a network of reactions for the thermal atomic layer deposition of Mo on itself. The slab was cut from the crystal at rev-vdW-DF2's lattice (a = 3.149 Å), and is 8.2 Å thick, with its lowest 45% of atoms held. It has narrow (110) terraces, between close-packed steps. In rev-vdW-DF2's tests of this slab with Cl, CO and an adatom, a finer k-mesh than the energies' moved an energy of adsorption by up to 0.02 eV (0.9%), a wider cell (where the site was the same) by 0.010 eV (0.5%), and more held layers by 0.007 eV (0.4%), where the percentages are of those energies' mean size.", "method": "Plane-wave PAW DFT in our DFT code. rev-vdW-DF2 made the structures and vibrations, from starts that learned potentials proposed, and r²SCAN+rVV10, optB88-vdW and RPBE are single points on those structures. optB88-vdW is close kin to rev-vdW-DF2, so their agreement shows little, and RPBE has no dispersion, so it binds large fragments too weakly. A star marks what is adsorbed. Each fragment is alone in its cell on a clean face, where a film that grows is crowded and rough. Energies are electronic, with no zero-point energy unless they say so. The slab is Mo66, with its lowest 30 atoms held, in a cell of 1.11 nm² by 25 Å, with a dipole correction. Its k-mesh is 2×2 shifted for structures and 3×3 for energies, which are extrapolated from a Gaussian smearing of 0.2 eV. Each energy had a search for lower electronic states. rev-vdW-DF2's also tested for a magnet, and the other methods have spin only where it found one. Reactants and products are each at their lowest found, and apart, from runs that aren't among those timed here. For a metal complex that any cycle doses, a whole silane, H2, O2, O3 and N2O, that is only among the forms in which it lands from the gas.", "search": "The learned potential PET-MAD began 36 scans and 80 guesses with the bonds half made, and refined the lowest.", "known_errors": ["Against 9 binding energies of H, O and small molecules on Ru, Rh and Ir, derived from measurements, the mean absolute error was 0.33 eV (29% of the mean size) in rev-vdW-DF2, 0.49 (43%) in r²SCAN+rVV10, 0.33 (29%) in optB88-vdW and 0.29 (25%) in RPBE. In rev-vdW-DF2, all of them were too strong. RPBE's error is mostly that of NH₃ and two alkanes, which it binds too weakly or not at all. In rev-vdW-DF2, 7 differences between them of over 0.2 eV (0.61 on average) were 25% off, and 100% had the right sign. So rev-vdW-DF2 missed our pass mark (0.2 eV and 25%, with differences under 50% off and 85% right in sign). Trends between faces are barely tested. No measured case had a halogen, a precursor or a large ligand, or was on Mo or a compound.", "In all 26 whole reactions that were checked against tabulated enthalpies (of metal halides, carbonyls and RuO₄), all four methods put the way from the gaseous precursor to the film too far uphill, by a mean 1.6 to 1.9 eV a molecule (47% to 57% of the mean size). Their spread doesn't show this error, and how it's shared among the steps is unknown.", "A random 162 steps were searched again on PET-MAD alone, about three times as hard and from another seed. In rev-vdW-DF2 its top was over 0.1 eV lower (about 14% of a typical barrier) in 24, and that much higher in 11. Only 10 of the lower ones were converged saddles that lead to the products, and those were at most 0.5 eV lower.", "As a test of the program alone, VASP made r²SCAN+rVV10 single points on the same structures for 1099 steps of smaller fragments without spin. Its barriers differed from our DFT code's by a mean 0.004 eV (0.6% of their mean size), and by at most 0.03."], "outcome": "Its barrier is unknown, which doesn't show that the step is slow. The search with the potential found no path from these reactants to these products.", "reaction_energy_eV": {"rev-vdW-DF2": 0.39, "r²SCAN+rVV10": 0.41, "optB88-vdW": 0.27, "RPBE": 0.19, "range": "0.22 eV, 70% of their mean size (0.14 eV without RPBE)", "signs": "agree"}, "run_times": ["a search for a fragment's poses with the learned potential PET-MAD (72 atoms): 1,555 s on 16 vCPUs (AMD EPYC).", "a search for a step's saddles with the learned potential PET-MAD (75 atoms): 1,044 s on 16 vCPUs (AMD EPYC)."]}